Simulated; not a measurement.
{"formula": "VPt6Ga", "space_group": "P4/mmm", "property": "magnetic ground state among collinear orders", "method": {"name": "r²SCAN", "program": "dft", "known_error": "On metals of V to Ni other than oxides and halides in our tests, it told rightly whether a magnet has a net moment or is an antiferromagnet in 82 of 96, made strong magnets' net moments 14% too large on average, and gave moments to 13 of 22 that have no magnetic order. Its competing phases and elements may have used any of our builds. Put on one zero, their energies agreed within 0.13 meV per atom in nine of ten, but about one magnetic run in fifty ended in another state."}, "notes": ["The moments are spins alone, and a site's is that within a sphere whose radius is about 0.4 of its atom's shortest bond.", "A label such as Pt1 counts that element's sites, in the structure's order.", "The values with spin–orbit coupling rest on a further run, with no atom moved and the spins started along c. All the others leave it out.", "Plain r²SCAN's moments in the antiferromagnetic metals that we tested were about right where the measured ones are large, but 1 to 2 μB too high where those are about 2 μB or less. Plain r²SCAN also gives moments, small or large, to many metals that have no magnetic order."], "caution": "Some of these results are doubtful; see the notes after them.", "values": {"magnetic_order": "antiferromagnetic", "kind_of_order_is_decided_in_this_method": false, "net_moment_μB_per_formula_unit": 0.0, "site_moments_μB": {"V": [1.37, -1.37], "Pt1": [0.05, -0.05]}, "with_spin_orbit": {"sizes_of_spin_moments_μB": {"V": 1.36}}, "without_it_on_the_same_k_points": {"sizes_of_spin_moments_μB": {"V": 1.4}}, "list_of_orders": [{"order": "the ground state's order (spins opposed in none of the V–V pairs at 3.90 Å and all at 7.81 Å)", "energy_meV_per_magnetic_atom": -0.1}, {"order": "parallel spins", "energy_meV_per_magnetic_atom": 0}, {"order": "spins opposed in none of the V–V pairs at 3.90 Å and half at 7.81 Å", "energy_meV_per_magnetic_atom": 1.3}, {"order": "spins opposed in all of the V–V pairs at 3.90 Å and none at 7.81 Å", "energy_meV_per_magnetic_atom": 36}]}, "structure": {"cell": {"a": 3.9, "c": 7.811}, "sites": [["V", "1a", 0, 0, 0], ["Pt", "1c", 0.5, 0.5, 0], ["Pt", "1d", 0.5, 0.5, 0.5], ["Pt", "4i", 0, 0.5, 0.2453], ["Ga", "1b", 0, 0, 0.5]], "relaxed_in": "r²SCAN", "starting_structure": "a calculated one, made by putting other elements into a structure from the Materials Project or the Crystallography Open Database and relaxing it with the learned potential PET-OMat"}, "ground_state": {"method": "r²SCAN", "program": "dft", "energy_above_hull_meV_per_atom": 0}, "notes_on_the_results": {"notes": ["By their coarse meshes of k-points, the list's energies can be several meV off.", "The magnetic order is undecided, since the lowest states are too close to rank with confidence. One of them has a net moment of 1.1 μB per formula unit, and the values are for another. Spins are parallel out to 5.52 Å, and opposed in 1/3 of the V–V pairs at 7.80 Å and in half at 8.73 Å. The spins form alternating (001) layers, 7.8 Å apart.", "This is the lowest state found from nine collinear starts. The list's distances and energies, per V, are from rougher runs with fewer k-points, on the structure relaxed from parallel spins. With the full k-points, and relaxed only where that promised a gain, this state lies 2.6 meV per V below parallel spins. Relaxing this order promised next to no gain, so its structure is the one to which the parallel start relaxed. The list leaves out further states, from +40 up."]}}